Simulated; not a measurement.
{"fragment": "HCO", "formula": "CHO", "covered_by": "CO*, 10 in the cell, or 9.4 a nm²", "face": "Rh(211)", "about": "Part of a network of reactions for the thermal atomic layer deposition of Rh on itself. The slab was cut from the crystal at rev-vdW-DF2's lattice (a = 3.811 Å), and is 8.4 Å thick, with its lowest 50% of atoms held. It has (111) terraces three atoms wide, between (100) steps. In rev-vdW-DF2's tests of this slab with Cl, CO and an adatom, a finer k-mesh than the energies' moved an energy of adsorption by up to 0.02 eV (1.3%), a wider cell (where the site was the same) by 0.006 eV (0.4%), and more held layers by 0.03 eV (1.7%), where the percentages are of those energies' mean size. The clean slab has no moment in rev-vdW-DF2, but r²SCAN+rVV10 has a magnetic state that is 2 meV an atom lower, which isn't used.", "method": "Plane-wave PAW DFT in our DFT code. rev-vdW-DF2 made the structures and vibrations, from starts that learned potentials proposed, and r²SCAN+rVV10, optB88-vdW and RPBE are single points on those structures. optB88-vdW is close kin to rev-vdW-DF2, so their agreement shows little. RPBE has no dispersion, so it binds large fragments too weakly, to the slab and to each other. A star marks what is adsorbed. Energies are electronic, with no zero-point energy unless they say so. PET-MAD ran with D3 dispersion. The slab is Rh72, with its lowest 36 atoms held, in a cell of 1.07 nm² by 25 Å, with a dipole correction. Its k-mesh is 2×2 shifted for structures and 3×3 for energies, which are extrapolated from a Gaussian smearing of 0.2 eV. Each energy had a search for lower electronic states. rev-vdW-DF2's also tested for a magnet, and the other methods have spin only where it found one. In a bond or a structure the slab's atoms are marked (s) and the layer's (l), and z is from the slab's highest atom under the layer alone. Atoms count as bonded within 1.22 times the sum of their covalent radii plus 0.1 Å, and hollows of different stacking aren't told apart. Wavenumbers are with the slab held still, so by the reduced mass the stretch of a bond to one of its atoms is too low, by up to about half where that atom is much the lighter. The layer is held still too, so the stretch of a heavy atom's bond to one of its light atoms can be several times too low. The layer's copies are spectators, and whatever the equation names is added to them. Every structure has that same count, which stay whole on the slab but are arranged anew, and its energy is taken against the layer alone, as its own search arranged it, which needn't be the lowest way. What is added can squeeze the spectators into the rest of a small cell, which can cost more than on a wide face at this coverage. Only a metal atom that is added, bare or in a complex, may bond to spectators, and not if one of its ligands is their like. Any other bond to one counts as another species, and so as another step. Whether such a layer would form, or last at a process's temperature, isn't tested here.", "the_layer_alone_in_rev-vdW-DF2": {"copies_by_their_bonds": {"C to 2 Rh": 7, "C to 1 Rh": 2, "C to 3 Rh": 1}}, "known_errors": ["Against 9 binding energies of H, O and small molecules on Ru, Rh and Ir, derived from measurements, the mean absolute error was 0.33 eV (29% of the mean size) in rev-vdW-DF2, 0.49 (43%) in r²SCAN+rVV10, 0.33 (29%) in optB88-vdW and 0.29 (25%) in RPBE. In rev-vdW-DF2, all of them were too strong. RPBE's error is mostly that of NH₃ and two alkanes, which it binds too weakly or not at all. In rev-vdW-DF2, 7 differences between them of over 0.2 eV (0.61 on average) were 25% off, and 100% had the right sign. So rev-vdW-DF2 missed our pass mark (0.2 eV and 25%, with differences under 50% off and 85% right in sign). Trends between faces are barely tested. No measured case had a halogen, a precursor or a large ligand, or was on Mo or a compound.", "That check is of clean faces. Among spectators only two values were checked, water's binding among O on Ru and CO's barrier to burning among O on Rh (with 0.44 of a layer, against the measured 0.5), and the mean absolute error was 0.18 eV (20% of the mean size) in rev-vdW-DF2, 0.33 (37%) in r²SCAN+rVV10, 0.18 (21%) in optB88-vdW and 0.27 (30%) in RPBE. These are too few for a pass.", "A lower arrangement may exist. A fragment that is no step's reactant has seldom had such a start.", "Of 161 random states and tops on covered faces, a search twice as long from another seed found one lower by over 0.1 eV for 29 (18%), by 1.12 eV at most, and only a higher one for 25. It found one for 1 of the 2 that had none.", "In 14 random cases with no spin in the narrower cells, VASP's r²SCAN+rVV10 gave the saddles' heights over their two ends within 0.008 eV of this program's on average (1.0% of their mean size), and 0.04 eV at worst."], "search": "The learned potential PET-MAD relaxed 68 starts, and then 32 changes to the lowest. Some were set aside, as it bonded to a spectator (18 starts); it broke up (5 starts). Another learned potential relaxed the lowest again. DFT relaxed 5 of the proposed structures.", "reaction": "CH4(g) + H2O(g) → HCO* + 2.5 H2(g)", "its_energy_eV": {"covered": {"rev-vdW-DF2": 1.67, "r²SCAN+rVV10": 1.74, "optB88-vdW": 1.7, "RPBE": 2.8, "range": "1.13 eV, 57% of their mean size (0.07 eV without RPBE)", "signs": "agree"}, "clean": {"rev-vdW-DF2": 1.01, "r²SCAN+rVV10": 0.96, "optB88-vdW": 1.05, "RPBE": 1.9}}, "rise_from_the_clean_face_eV": {"rev-vdW-DF2": 0.67, "r²SCAN+rVV10": 0.78, "optB88-vdW": 0.64, "RPBE": 0.91, "range": "0.27 eV, 36% of their mean size (0.14 eV without RPBE)", "signs": "agree"}, "in_rev-vdW-DF2": {"bonded": "C to 3 Rh; O to 1 Rh", "bonded_on_the_clean_face": "C to 3 Rh; O to 2 Rh", "bonds_to_the_slab_Å": {"C1–Rh(s)": [2.1, 2.14, 2.53], "O3–Rh(s)": [2.07]}, "own_bonds_Å": {"C1–H2": 1.1, "C1–O3": 1.28}, "bader_charge_e": -0.3, "bader_charges_e": {"C1": 0.56, "H2": 0.11, "O3": -0.98}, "work_function_eV": {"the_layer_alone": 6.87, "with_it": 6.93}, "wavenumbers_cm-1": "196 230 326 364 513 823 1174 1284 2932", "to_the_nearest_spectators_Å": ["C1–C(l) 2.76", "H2–C(l) 2.84", "C1–C(l) 3.08"], "structure_Å": "C1 0.00 0.00 0.45; H2 0.12 -0.81 1.19; O3 -0.49 1.09 0.90; Rh(s) -0.66 -0.46 -1.49; Rh(s) -0.32 2.12 -0.88; Rh(s) 1.75 0.35 -0.73; C(l) 2.67 -0.61 0.80; C(l) -1.21 -3.32 1.40; C(l) -2.76 -0.96 1.44"}, "run_times": ["a search for a fragment's layers with the learned potential PET-MAD (116 atoms): 4,606 s on 16 vCPUs (AMD EPYC).", "anneals by molecular dynamics, and relaxations with a learned potential, and not DFT (92 atoms): 106 s on one shared H100.", "relaxations with a learned potential, and not DFT, 2 runs (92 to 95 atoms): 2 s each on one shared H100.", "rev-vdW-DF2 relaxation of a slab in our DFT code, 9 runs (92 to 95 atoms): 141 to 672 s each on 16 vCPUs (AMD EPYC, Intel Xeon).", "rev-vdW-DF2 single point on a slab in our DFT code, with a search for lower electronic states, 3 runs (92 to 95 atoms): 31 to 668 s each on 16 vCPUs (AMD EPYC).", "a search for a fragment's poses with the learned potential PET-MAD (75 atoms): 302 s on 16 vCPUs (Intel Xeon).", "a search for a fragment's poses among spectators with the learned potential PET-MAD (95 atoms): 540 s on 16 vCPUs (Intel Xeon).", "r²SCAN+rVV10 single point on a slab in our DFT code, with a search for lower electronic states, 2 runs (92 to 95 atoms): 184 to 217 s each on 16 vCPUs (AMD EPYC).", "optB88-vdW single point on a slab in our DFT code, with a search for lower electronic states, 2 runs (92 to 95 atoms): 73 to 137 s each on 16 vCPUs (Intel Xeon).", "RPBE single point on a slab in our DFT code, with a search for lower electronic states, 2 runs (92 to 95 atoms): 42 to 92 s each on 16 vCPUs (AMD EPYC).", "rev-vdW-DF2 force constants of an adsorbate by finite differences in our DFT code (95 atoms): 866 s on 16 vCPUs (Intel Xeon)."]}